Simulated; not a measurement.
{"formula": "Sc3PtAl3Ge2", "space_group": "P-62m", "property": "surface energy and work function", "of": {"face": "(1 1 -2 0)", "terminations": ["Al, with 2 Sc at 0.21 Å beneath it as cut", "2 Al, with PtGe2 at 0.80 Å beneath it as cut"]}, "method": {"name": "r²SCAN on a slab", "program": "dft", "known_error": "In our r²SCAN tests, work functions were 0.2 eV too low on average and up to 0.7 (37 faces of 16 crystals), and five elements' mean surface energies within 21% of measurement; compounds' are untested."}, "notes": ["The surface stress is rough: in our test on one face of a metal, it went from 0.8 to 1.9 N/m with the mesh and the thickness.", "The slab's two sides differ, so its energy and stress are their means, and any pair of numbers is in the order of the terminations.", "The slab is bare and stoichiometric. A learned potential (PET-OMat) chose its cut and starting positions, from which r²SCAN relaxed it, with its middle held. A reconstruction may have been missed, and no other thickness was tried.", "The values leave out spin–orbit coupling."], "values": {"mean_surface_energy_J_per_m2": 1.29, "work_function_eV": [3.17, 3.96], "mean_tensile_surface_stress_averaged_over_directions_N_per_m": 1.1, "outer_atoms_move_out_from_slab_middle_A": [{"Al": 0.08}, {"Al": -0.18}]}, "structure": {"cell": {"a": 6.688, "c": 4.063}, "sites": [["Sc", "3f", 0.4163, 0, 0], ["Pt", "1a", 0, 0, 0], ["Al", "3g", 0.7612, 0, 0.5], ["Ge", "2d", "1/3", "2/3", 0.5]], "relaxed_in": "r²SCAN", "starting_structure": "a calculated one from the Open Quantum Materials Database", "slab": {"atoms": 36, "thickness_A": 13.4, "surface_cell": {"a": 4.06, "b": 11.58, "gamma": 90.0}}}, "ground_state": {"method": "r²SCAN", "program": "dft", "energy_above_hull_meV_per_atom": 0, "magnetic_order": "none"}, "notes_on_the_results": {"notes": ["The cut breaks 21.2 Sc–Al (3.07 to 3.16 Å), 8.5 Al–Ge (2.60 Å), 8.5 Sc–Ge (2.86 Å), 8.5 Sc–Sc (3.48 Å) and 2.1 Sc–Pt (2.78 Å) bonds per nm², for the two new faces together."]}, "run_times": {"this_property": ["The learned potential PET-OMat, first guess at the structure, which DFT may not use (9 atoms): 23 s on 4 vCPUs (Intel Xeon).", "The learned potential PET-OMat, screening and relaxations of candidate slabs, 3 runs (at most 112 atoms): from 26 s (1 face) to 2.5 min (11 faces) on 16 vCPUs, summing to 4.0 min.", "r²SCAN relaxation in a fixed cell, 3 runs (cell with vacuum): from 20 s (27 atoms, 36 k-points, 4 steps) to 43 s (27 atoms, 54 k-points, 5 steps) on 16 vCPUs, summing to 92 s.", "r²SCAN single point, 3 runs (cell with vacuum): from 11 s (27 atoms, 81 k-points) to 93 s (36 atoms, 70 k-points) on 16 vCPUs, summing to 2.1 min.", "r²SCAN single point, 3 runs (9 atoms): from 78 s (1,296 k-points) to 6.1 min (1,512 k-points) on 4 vCPUs (Intel Xeon), summing to 9.2 min.", "Together these used 2.7 vCPU-hours.", "These runs were for 3 cuts of its faces together."]}}